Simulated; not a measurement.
{"formula": "La2OSeF2", "space_group": "R-3m", "property": "phonon spectrum", "method": {"name": "harmonic phonons by finite displacements in r²SCAN", "program": "The DFT code for the forces and phonopy 4.13 for the interpolation, with our own scripts for the force constants and sums", "known_error": "In our tests of r²SCAN on insulators without moments, the highest optical frequency at Γ, without any longitudinal shift, was typically 1.3% from the measured one (91 crystals) and the entropy at 298 K 1.2% (62), with nine in ten within about 6 and 4%, but one soft polar mode was 30% too low."}, "notes": ["The force constants are from frozen waves at 8 distinct wavevectors, on a superlattice that is at least 16 Å across.", "The LO–TO splitting is from Born charges and ε∞ found by perturbation theory with r²SCAN.", "The optical frequencies at Γ are without the shift of the longitudinal modes.", "The sums over the modes are given whether or not the crystal survives to each temperature, and leave out anharmonicity and thermal expansion.", "An instability between the calculated wavevectors could be missed, as could a weak one to a uniform strain.", "The Debye temperature is that of a Debye spectrum with the same mean frequency, and can lie far from the usual one, which rests on the sound waves.", "The dispersion's lines are in the reciprocal axes of the conventional cell, and run from Γ up to the wave that doubles the primitive cell. A point with * is interpolated, which is least sure for the lowest branches, and can make a real mode imaginary. At ζ = 0 the longitudinal modes have their shift for that direction.", "Wavevectors q are in the reciprocal axes of the conventional cell.", "The remaining notes are on the crystal's structure and ground state.", "The gap in r²SCAN is typically 20 to 30% too narrow, by our tests."], "caution": "The crystal's structure or ground state is in some doubt; see the notes after the results.", "values": {"has_imaginary_modes": false, "highest_frequency_cm-1": 536, "optical_frequencies_at_gamma_cm-1": [55, 55, 60, 60, 92, 92, 98, 116, 121, 121, 124, 124, 145, 171, 189, 189, 190, 218, 242, 249, 249, 257, 257, 300, 315, 315, 330, 365, 365, 369, 369, 381, 507], "highest_longitudinal_frequency_at_gamma_cm-1": 536, "frequencies_at_zone_boundary_cm-1": {"q = (0, 0, 3/2)": [28, 28, 32, 32, 56, 57, 74, 74, 87, 87, 123, 123, 123, 123, 135, 166, 189, 189, 195, 197, 221, 242, 249, 249, 257, 257, 300, 315, 315, 365, 365, 369, 369, 381, 422, 536], "q = (0, 1/2, 1)": [85, 85, 90, 93, 100, 102, 103, 114, 121, 121, 123, 127, 140, 141, 154, 156, 169, 177, 185, 185, 201, 213, 224, 252, 259, 292, 304, 309, 314, 326, 354, 369, 391, 406, 419, 449], "q = (1/2, 0, 1/2)": [85, 86, 89, 94, 94, 103, 106, 116, 121, 122, 123, 127, 138, 140, 151, 164, 167, 177, 177, 195, 196, 213, 224, 252, 259, 292, 305, 308, 314, 326, 354, 369, 392, 405, 420, 449]}, "dispersion_cm-1": {"(ζ, 0, 0)": {"ζ = 0": [0, 0, 0, 55, 55, 60, 60, 92, 92, 98, 116, 121, 124, 124, 133, 145, 171, 189, 190, 211, 218, 242, 249, 249, 257, 300, 315, 315, 330, 337, 365, 369, 369, 381, 419, 507], "ζ = 3/4": [58, 60, 73, 73, 76, 97, 99, 110, 116, 120, 123, 126, 131, 139, 144, 148, 164, 175, 178, 183, 193, 223, 235, 251, 274, 293, 310, 315, 322, 331, 359, 370, 389, 396, 424, 457], "ζ = 3/2": [85, 85, 90, 93, 100, 102, 103, 114, 121, 121, 123, 127, 140, 141, 154, 156, 169, 177, 185, 185, 201, 213, 224, 252, 259, 292, 304, 309, 314, 326, 354, 369, 391, 406, 419, 449]}, "(ζ, ζ, 0)": {"ζ = 0": [0, 0, 0, 55, 55, 60, 60, 92, 92, 98, 116, 121, 124, 124, 133, 145, 171, 189, 190, 211, 218, 242, 249, 249, 257, 300, 315, 315, 330, 337, 365, 369, 369, 381, 419, 507], "ζ = 1/3*": [82, 92, 93, 104, 109, 117, 119, 124, 128, 131, 143, 143, 144, 145, 147, 162, 164, 165, 165, 175, 198, 201, 202, 245, 275, 275, 293, 293, 326, 348, 348, 351, 409, 409, 432, 432], "ζ = 1/2": [85, 85, 90, 93, 100, 102, 103, 114, 121, 121, 123, 127, 140, 141, 154, 156, 169, 177, 185, 185, 201, 213, 224, 252, 259, 292, 304, 309, 314, 326, 354, 369, 391, 406, 419, 449]}, "(0, 0, ζ)": {"ζ = 0": [0, 0, 0, 55, 55, 60, 60, 92, 92, 98, 116, 121, 121, 124, 124, 171, 189, 189, 190, 203, 218, 242, 249, 249, 257, 257, 300, 315, 315, 365, 365, 369, 369, 381, 422, 536], "ζ = 3/4*": [15, 15, 29, 44, 44, 69, 69, 82, 90, 90, 122, 122, 124, 124, 128, 169, 189, 189, 192, 201, 219, 242, 249, 249, 257, 257, 300, 315, 315, 365, 365, 369, 369, 381, 422, 536], "ζ = 3/2": [28, 28, 32, 32, 56, 57, 74, 74, 87, 87, 123, 123, 123, 123, 135, 166, 189, 189, 195, 197, 221, 242, 249, 249, 257, 257, 300, 315, 315, 365, 365, 369, 369, 381, 422, 536]}}, "density_of_states": {"bin_width_cm-1": 40, "percent_of_modes": [0, 5, 18, 20, 14, 7, 5, 11, 6, 6, 6, 2, 0, 0]}, "mean_frequency_cm-1": 211, "mean_frequency_by_element_cm-1": {"La": 132, "O": 327, "Se": 131, "F": 271}, "debye_temperature_of_the_mean_frequency_K": 405, "widest_gap_cm-1": 9, "branch_groups": [{"branches": 34, "range_cm-1": [0, 410], "kinetic_energy_percent": {"La": 35, "F": 35, "Se": 18, "O": 13}}, {"branches": 2, "range_cm-1": [419, 536], "kinetic_energy_percent": {"O": 85}}], "zero_point_energy_meV_per_atom": 39.2, "vibrational_free_energy_meV_per_atom": {"50 K": 39, "100 K": 36, "200 K": 20, "298 K": -6, "600 K": -127, "1000 K": -345}, "vibrational_entropy_J_per_K_mol_atoms": {"50 K": 2.6, "100 K": 9.2, "200 K": 20.9, "298 K": 29.5, "600 K": 46.0, "1000 K": 58.5}, "isochoric_heat_capacity_J_per_K_mol_atoms": {"50 K": 5.9, "100 K": 13.4, "200 K": 20.2, "298 K": 22.5, "600 K": 24.3, "1000 K": 24.7}, "isochoric_specific_heat_at_298_K_J_per_g_K": 0.329, "mean_on_site_force_constant_N_per_m": {"La": 173, "O": 109, "Se": 88, "F": 93}, "rms_displacement_along_one_axis_at_298_K_Å": {"La": 0.073, "O": 0.09, "Se": 0.086, "F": 0.104}, "rms_displacement_along_one_axis_at_0_K_Å": {"La": 0.033, "O": 0.061, "Se": 0.042, "F": 0.063}, "rms_displacement_by_axis_at_298_K_Å": {"La": {"c": 0.075, "perpendicular to c": 0.072}, "O": {"c": 0.084, "perpendicular to c": 0.093}, "Se": {"c": 0.078, "perpendicular to c": 0.089}, "F": {"c": 0.12, "perpendicular to c": 0.095}}}, "structure": {"cell": {"a": 4.154, "c": 44.643}, "sites": [["La", "6c", 0, 0, 0.1332], ["La", "6c", 0, 0, 0.2934], ["O", "6c", 0, 0, 0.1862], ["Se", "6c", 0, 0, 0.4207], ["F", "6c", 0, 0, 0.0358], ["F", "6c", 0, 0, 0.348]], "relaxed_in": "r²SCAN", "starting_structure": "a calculated one from the Open Quantum Materials Database"}, "ground_state": {"method": "r²SCAN", "program": "dft", "energy_above_hull_meV_per_atom": 16, "magnetic_order": "none"}, "notes_on_the_results": {"notes": ["The zone's boundary is listed only where a wave doubles the cell. The softest mode there has 71% of its kinetic energy on La and 21% on Se, and moves the atoms mostly perpendicular to c.", "The remaining notes are on the crystal's structure and ground state.", "The crystal lies 16 meV per atom above another structure of this formula, one from OQMD in space group P6_3/m."]}, "run_times": {"this_property": ["r²SCAN single point (12 atoms, 128 k-points): 15 s on 4 vCPUs (AMD EPYC).", "r²SCAN single point, 18 runs: from 12 s (12 atoms, 128 k-points) to 32 s (24 atoms, 64 k-points) on 16 vCPUs (AMD EPYC), summing to 5.6 min.", "r²SCAN single point, 67 runs: from 19 s (24 atoms, 64 k-points) to 62 s (48 atoms, 32 k-points) on 16 vCPUs (AMD EPYC), summing to 46 min.", "r²SCAN DFPT permittivity and Born charges with their ground state (12 atoms, 49 k-points, further k-points of its own for the field's response): 17 s on 16 vCPUs (AMD EPYC).", "phonopy, phonon spectrum and thermal properties from given force constants (12 atoms): 3 s on 4 vCPUs (AMD EPYC).", "phonopy, phonon density of states from given force constants (12 atoms): 3 s on 4 vCPUs (AMD EPYC).", "phonopy, phonon dispersion from given force constants (12 atoms): 2 s on 4 vCPUs (AMD EPYC).", "Together these used 14 vCPU-hours."]}}